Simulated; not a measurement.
{"conductor": "Cu (fcc)", "space_group": "Fm-3m (225)", "shape": "a free-standing (111) film", "atoms_in_the_bare_cut's_repeat": "Cu15", "nominal_thickness_nm_at_r²SCAN's_lattice": 3.1, "series": ["The (111) films of Cu (fcc)", "Conductors' bare films of about 3 nm in thickness"], "about": "The ballistic conductance counts the channels that are open along the current, with the atoms at rest. It's the most that this perfect periodic structure could pass, with ideal contacts, and isn't a resistivity: a real line conducts far less once it's longer than a mean free path, and roughness can scatter its surface's states most.", "method": "Plane-wave PAW DFT in VASP, in r²SCAN, PBEsol and RPBE, at 450 eV, with the datasets Cu, about 15 Å of vacuum and no dipole correction. The structure is r²SCAN's, and in PBEsol and RPBE it's scaled evenly to that method's own bulk volume, without being relaxed again. The self-consistent run, which gives the work function, has a Gaussian smearing of 0.06 eV, and k-points that span 96 Å or more. In its fixed potential we took the bands and their slopes at 1423 k-points in r²SCAN, on a mesh that is 3 times as fine near the Fermi level. Our own script then continued each level linearly across its cell of that mesh, found the chemical potential at 300 K, and averaged the number of open channels over the electrons' energies. The bulk's values are calculated likewise, along the same direction. The nominal thickness is that of a layer that holds the conductor's atoms at the bulk's mean volume for an atom. The excess energy is at 0 K, over as much of the bulk crystal as its atoms make. 1 fΩ m² is 10⁻¹⁵ Ω m², and one quantum is 77.5 µS.", "structure_found_by": "It's a flat cut through the crystal. It keeps r²SCAN's bulk lattice along its plane, in the shortest repeat. PBEsol relaxed all its atoms, both as cut and from a shaken start with no symmetry. The shaken one ended no lower, to within 6 meV, so r²SCAN then relaxed the other. Longer repeats and other packings weren't searched, so it needn't be the lowest form, and a real film might reconstruct or break up. r²SCAN's relaxation has 0.1 eV of smearing, and k-points that span 40 Å or more. With those it also tried a start with parallel moments and one with mixed signs. No moment of 0.1 μB stayed that lowers the cell by 3 meV, so the final runs start with no spin.", "tests": "Our sums gave free electrons' exact conductance within 1% in one, two and three dimensions, but they can miscount at a node or a small gap, usually upwards, unless the mesh there is very fine. Several metals' bulk conductances are within about 1% of those that a second code, our DFT code, gave by another method, and CoSi's and CuAl2's within 3%. A finer mesh moved most tested bulks' by at most about 1%. In seven films, of Cu, Ru, Mo, NiAl, MoP, CoSi and NbAs, a cutoff of 600 eV, 5 Å more vacuum, denser k-points or a finer mesh for the bands moved r²SCAN's conductance by at most 1.1%, its excess energy by 0.4% and its work function by 0.03 eV (0.7%). ", "lab_check": "The conductance hasn't been checked against measurements. The work functions missed our check, on 24 clean faces of ten elements, in films of 1.5 nm or more, against Derry, Kern and Worth's recommended values (as arXiv:1902.07811 quotes them). On average r²SCAN's were 0.28 eV (5.9%) off, PBEsol's 0.20 eV (4.2%) and RPBE's 0.41 eV (8.7%), mostly too low, where our mark was 5%. Their changes between faces were 38 to 43% off, against a mark of 35%, though about 89% had the right sign.", "results": {"r²SCAN": {"ballistic_conductance_along": {"[10-1]": {"in_quanta_of_2e2_over_h_per_nm_of_width": 46.8, "per_area_of_the_cross_section_per_fOhm_m2": 1.17, "the_bulk's_per_fOhm_m2": 1.17, "over_the_bulk's": 0.997, "quanta_with_the_chemical_potential_shifted_by_eV": {"-0.2": 45.9, "-0.1": 46.3, "+0.1": 47.0, "+0.2": 46.9}, "conductivity_over_the_bulk's_if_all_states_had_one_lifetime": 0.937}, "[1-21]": {"in_quanta_of_2e2_over_h_per_nm_of_width": 43.6, "per_area_of_the_cross_section_per_fOhm_m2": 1.09, "the_bulk's_per_fOhm_m2": 1.13, "over_the_bulk's": 0.967, "quanta_with_the_chemical_potential_shifted_by_eV": {"-0.2": 42.8, "-0.1": 43.2, "+0.1": 43.7, "+0.2": 43.7}, "conductivity_over_the_bulk's_if_all_states_had_one_lifetime": 0.937}}, "density_of_states_at_the_chemical_potential_per_eV_and_atom_of_the_conductor": 0.291, "the_bulk's_density_of_states": 0.282, "work_function_eV": 4.83, "excess_energy_eV_per_atom": 0.071, "excess_energy_per_nominal_surface_J_m2": 1.55}, "PBEsol": {"lengths_scaled_by": 0.9966, "ballistic_conductance_along": {"[10-1]": {"in_quanta_of_2e2_over_h_per_nm_of_width": 47.0, "per_area_of_the_cross_section_per_fOhm_m2": 1.18, "the_bulk's_per_fOhm_m2": 1.18, "over_the_bulk's": 0.998, "quanta_with_the_chemical_potential_shifted_by_eV": {"-0.2": 46.1, "-0.1": 46.5, "+0.1": 47.2, "+0.2": 47.2}, "conductivity_over_the_bulk's_if_all_states_had_one_lifetime": 0.938}, "[1-21]": {"in_quanta_of_2e2_over_h_per_nm_of_width": 43.8, "per_area_of_the_cross_section_per_fOhm_m2": 1.1, "the_bulk's_per_fOhm_m2": 1.14, "over_the_bulk's": 0.967, "quanta_with_the_chemical_potential_shifted_by_eV": {"-0.2": 43.0, "-0.1": 43.4, "+0.1": 43.9, "+0.2": 43.9}, "conductivity_over_the_bulk's_if_all_states_had_one_lifetime": 0.938}}, "density_of_states_at_the_chemical_potential_per_eV_and_atom_of_the_conductor": 0.304, "the_bulk's_density_of_states": 0.295, "work_function_eV": 4.92, "excess_energy_eV_per_atom": 0.074, "excess_energy_per_nominal_surface_J_m2": 1.62}, "RPBE": {"lengths_scaled_by": 1.0272, "ballistic_conductance_along": {"[10-1]": {"in_quanta_of_2e2_over_h_per_nm_of_width": 45.7, "per_area_of_the_cross_section_per_fOhm_m2": 1.11, "the_bulk's_per_fOhm_m2": 1.12, "over_the_bulk's": 0.995, "quanta_with_the_chemical_potential_shifted_by_eV": {"-0.2": 44.8, "-0.1": 45.3, "+0.1": 46.1, "+0.2": 46.1}, "conductivity_over_the_bulk's_if_all_states_had_one_lifetime": 0.941}, "[1-21]": {"in_quanta_of_2e2_over_h_per_nm_of_width": 42.5, "per_area_of_the_cross_section_per_fOhm_m2": 1.04, "the_bulk's_per_fOhm_m2": 1.07, "over_the_bulk's": 0.965, "quanta_with_the_chemical_potential_shifted_by_eV": {"-0.2": 41.7, "-0.1": 42.1, "+0.1": 42.8, "+0.2": 42.8}, "conductivity_over_the_bulk's_if_all_states_had_one_lifetime": 0.941}}, "density_of_states_at_the_chemical_potential_per_eV_and_atom_of_the_conductor": 0.317, "the_bulk's_density_of_states": 0.309, "work_function_eV": 4.58, "excess_energy_eV_per_atom": 0.053, "excess_energy_per_nominal_surface_J_m2": 1.1}}, "agreement_on_the_conductance_per_area": {"[10-1]": {"range_across_methods_as_percent_of_their_mean": 6, "it_is": "within 3% of the bulk's in at least one method"}, "[1-21]": {"range_across_methods_as_percent_of_their_mean": 6, "it_is": "below the bulk's in every method"}}, "inside_the_film": {"about": "In r²SCAN. The shares of the conductance along [10-1] weigh each state by its projections on the atoms' spheres, which favour d orbitals.", "layers": 15, "spacings_of_the_top_layers_in_the_bulk_and_here_A": [[2.064, 2.05], [2.064, 2.058], [2.064, 2.058]], "percent_of_the_conductance_by_layer_from_the_top": [["Cu", 7.0], ["Cu", 6.5], ["Cu", 6.7], ["Cu", 6.6], ["Cu", 6.7], ["Cu", 6.6], ["Cu", 6.7], ["Cu", 6.7], ["Cu", 6.7], ["Cu", 6.6], ["Cu", 6.7], ["Cu", 6.6], ["Cu", 6.7], ["Cu", 6.5], ["Cu", 7.0]], "surface_states": {"about": "States with over three quarters of their weight within 5 Å of the outermost atoms. We haven't tested which of them are topological.", "percent_of_the_conductance": 2, "percent_of_the_atoms_that_lie_there": 40}}, "structure_in_r²SCAN": {"repeat_A": [[2.5284, 0.0, 0.0], [1.2642, 2.1896, 0.0]], "currents'_directions": {"[10-1]": [1.0, 0.0, 0.0], "[1-21]": [0.0, -1.0, 0.0]}, "atoms_A": [["Cu", 2.528, 1.46, 7.572], ["Cu", 1.264, 0.73, 9.622], ["Cu", 0.0, 0.0, 11.68], ["Cu", 2.528, 1.46, 13.738], ["Cu", 1.264, 0.73, 15.798], ["Cu", 0.0, 0.0, 17.854], ["Cu", 2.528, 1.46, 19.903], ["Cu", 1.264, 0.73, 21.95], ["Cu", 0.0, 0.0, 23.997], ["Cu", 2.528, 1.46, 26.046], ["Cu", 1.264, 0.73, 28.102], ["Cu", 0.0, 0.0, 30.162], ["Cu", 2.528, 1.46, 32.22], ["Cu", 1.264, 0.73, 34.278], ["Cu", 0.0, 0.0, 36.328]]}, "run_times": ["r²SCAN relaxation of a bulk crystal, in VASP (1 atoms): 18 s on 16 vCPUs (AMD EPYC).", "r²SCAN bands of a bulk crystal, in VASP (1 atoms): 175 s on 16 vCPUs (AMD EPYC).", "PBEsol relaxation of a bulk crystal, in VASP, 2 runs (1 atoms): 5 to 10 s each on 16 vCPUs (AMD EPYC).", "PBEsol bands of a bulk crystal, in VASP (1 atoms): 83 s on 16 vCPUs (AMD EPYC).", "RPBE relaxation of a bulk crystal, in VASP, 2 runs (1 atoms): 6 to 14 s each on 16 vCPUs (AMD EPYC).", "RPBE bands of a bulk crystal, in VASP (1 atoms): 78 s on 16 vCPUs (AMD EPYC).", "PBEsol relaxation of a film, in VASP, 2 runs (15 atoms): 329 to 971 s each on 16 vCPUs (AMD EPYC, Intel Xeon).", "r²SCAN relaxation of a film, in VASP (15 atoms): 689 s on 16 vCPUs (AMD EPYC).", "r²SCAN single point of a film, in VASP, 2 runs (15 atoms): 599 to 1,275 s each on 16 vCPUs (AMD EPYC, Intel Xeon).", "r²SCAN bands of a film, in VASP (15 atoms): 9,477 s on 16 vCPUs (AMD EPYC).", "r²SCAN single point of a bulk crystal, in VASP (1 atoms): 161 s on 16 vCPUs (AMD EPYC).", "PBEsol bands of a film, in VASP (15 atoms): 3,425 s on 16 vCPUs (AMD EPYC).", "PBEsol single point of a bulk crystal, in VASP (1 atoms): 61 s on 16 vCPUs (AMD EPYC).", "RPBE bands of a film, in VASP (15 atoms): 4,045 s on 16 vCPUs (Intel Xeon).", "RPBE single point of a bulk crystal, in VASP (1 atoms): 91 s on 16 vCPUs (AMD EPYC)."]}